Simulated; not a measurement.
{"formula": "AgSCN", "space_group": "C2/c", "property": "orbital make-up of the electronic states", "method": {"name": "r²SCAN, with Löwdin's projections of the states", "program": "our DFT code", "known_error": "In our tests on 61 crystals, our DFT code and VASP agreed within 0.05 eV on a centre and 1 point on a share nine times in ten, but another choice of orbitals often changes a share by 10 to 60% of itself, and typically moves a centre by 0.1 eV, or by 0.3 for an early metal's d and 0.7 for a metal's p."}, "notes": ["Our DFT code projects the states on free atoms' orbitals, made orthogonal by Löwdin's method, and our own script averages over energy, so counts and shares are approximate.", "A shell's centre is the mean energy of the middle 80% of its filled states, over all its element's atoms, and its marks are the means around their 10% and 90% points. Its count includes its share of the bonds, so a formally empty shell has one too.", "What a shell has below the lowest energy that is counted, as in the 2s bands of N, O and F, is left out, so its count can be short.", "Energies are from the valence-band top, and states are counted down to −12 eV. A shell may have gaps between its marks, so its centre is a mean and needn't be a level. Weight in a distant band can pull a mark far out, and the centre too.", "The shares of the highest filled and the lowest empty state are means over any states that are degenerate with them. Those within 0.3 eV can differ, since a flatter band nearby can outweigh that state.", "The remaining notes are on the crystal's structure and ground state.", "r²SCAN puts Cu's and Ag's filled d levels too high, so such a compound's gap is typically 0.6 to 1.1 eV too narrow, and can close."], "caution": "Some of these results are doubtful; see the notes after them.", "structure": {"cell": {"a": 8.751, "b": 8.066, "c": 8.129, "beta": 94.13}, "sites": [["Ag", "8f", 0.0955, 0.1426, 0.0996], ["C", "8f", 0.1426, 0.3936, 0.6103], ["N", "8f", 0.0574, 0.2978, 0.5478], ["S", "8f", 0.239, 0.0314, 0.8024]], "relaxed_in": "r²SCAN", "starting_structure": "a measured one from the Crystallography Open Database"}, "values": {"filled_shells": {"Ag 4d": {"electrons_per_atom": 9.8, "centre_eV": -3.13, "lower_mark_eV": -4.6, "upper_mark_eV": -1.7}, "C 2p": {"electrons_per_atom": 2.1, "centre_eV": -4.94, "lower_mark_eV": -6.4, "upper_mark_eV": -3.0}, "N 2p": {"electrons_per_atom": 3.7, "centre_eV": -4.53, "lower_mark_eV": -7.3, "upper_mark_eV": -1.4}, "S 3p": {"electrons_per_atom": 4.3, "centre_eV": -3.56, "lower_mark_eV": -7.3, "upper_mark_eV": -0.7}}, "shares_within_0.3_eV_of_the_valence_band_top_percent": {"S 3p": 42, "Ag 4d": 35, "N 2p": 15, "C 2p": 1, "the rest": 7}, "shares_within_0.3_eV_of_the_conduction_band_bottom_percent": {"C 2p": 11, "N 2p": 11, "Ag 4d": 6, "S 3p": 5, "the rest": 67}, "shares_of_the_highest_filled_state_percent": {"S 3p": 40, "Ag 4d": 36, "N 2p": 16, "C 2p": 1, "the rest": 6}, "shares_of_the_lowest_empty_state_percent": {"S 3p": 9, "Ag 4d": 8, "N 2p": 4, "C 2p": 3, "the rest": 77}}, "ground_state": {"method": "r²SCAN", "program": "our DFT code", "energy_above_hull_meV_per_atom": 268, "magnetic_order": "none"}, "notes_on_the_results": {"notes": ["The rest of the states lies in shells that aren't named, such as most elements' outer s, or in no orbital, as between the atoms. At the conduction-band bottom it is so large that the named shells are a poor description. Most metals' empty p shells aren't projected on, so their neighbours' counts and shares take in part of that weight."]}, "run_times": {"this_property": ["Our DFT code, r²SCAN single point with density of states (16 atoms, 75 k-points, 700-point k-mesh for the density of states): 23 s on 16 vCPUs (AMD EPYC)."]}}